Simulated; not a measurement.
{"material": "amorphous Ta₅₈Ga₄₂ oxide", "family": "optical oxide films and glasses", "design": {"base": "Ta", "second": "Ga", "second_percent": 42, "third": null, "third_percent": 0, "fourth": null, "fourth_percent": 0}, "nominal_atomic_percent": {"Ga": 13.64, "O": 67.53, "Ta": 18.83}, "method": "One cell of this glass, which learned potentials quenched from the melt and DFT then relaxed. One cell's values scatter about the glass's. Springs kept the hot anions from pairing. So fast a quench leaves more disorder than a real glass has, and the composition may really crystallise or unmix. VASP then calculated the cells in r²SCAN+rVV10 at one k-point, without spin. A learned potential proposes how the ions follow a strain or a field, and directions in which it slides are pinned. That can leave one cell's modulus a fifth too high. The moduli are Voigt's averages, an upper bound. Neighbours are counted within 1.32 times the cation's usual distance to its three nearest anions, and their means are over the cations. The mean bond length averages each kind of bond's median. The formation energy is from the elements' crystals and molecules, with no correction. The electrons' responses are plain r²SCAN's. The spectrum is of independent electrons on a finer mesh, with the empty bands raised by HSE06's shift. Tauc's line is fitted where α is 30,000 to 200,000 per cm, and no gap is given where it ends well below the cells' lowest transitions. The index is at 633 nm, from ε∞ in a finite field, with that spectrum's dispersion.", "check_against_measurements": {"summary": "Against measurements on dense films and bulk glasses of oxides and oxynitrides, this method's mean error, and its root-mean-square error in a change, were: density 1% low and 5% (45 cases); Young's modulus 18% low and 21% (29 cases); index 1% high and 3% (34 cases); dielectric constant κ 3% low and 37% (76 cases); Tauc gap 13% low and 23% (31 cases, and 1 with no value). Over amorphous materials of all sorts, they were 1% high and 2% for 50 bond lengths, and 1% high and 13% for 53 coordination numbers. No formation energy or thermal conductivity was compared.", "properties": {"density": {"bar": "met", "least_change_taken_as_resolved": "12%"}, "Young's modulus": {"bar": "missed, with an error in a change of 21% (23% among films), against a bar of 11% and 64% for predicting no change", "least_change_taken_as_resolved": "26%"}, "refractive index": {"bar": "missed, with an error in a change of 4.1% among films, against a bar of 3.5% and 19% for predicting no change", "least_change_taken_as_resolved": "7%"}, "dielectric constant κ": {"bar": "missed, with an error in a change of 37% (45% among films), against a bar of 15% and 90% for predicting no change", "least_change_taken_as_resolved": "57%"}, "Tauc gap": {"bar": "missed, with an error in a change of 23%, against a bar of 9% and 39% for predicting no change", "least_change_taken_as_resolved": "26%"}, "mean bond length": {"bar": "missed, with an error in a change of 2.7% among films, against a bar of 2% and 22% for predicting no change", "least_change_taken_as_resolved": "4%"}, "mean coordination number": {"bar": "missed, with an error in a change of 13% (15% among films), against a bar of 10% and 69% for predicting no change", "least_change_taken_as_resolved": "17%"}}}, "atoms_in_the_cell": {"Ga": 14, "O": 66, "Ta": 18}, "density_g_per_cm3": 6.796, "youngs_modulus_gpa": 96.339, "mean_coordination": 5.312, "mean_bond_length_angstrom": 1.95, "formation_energy_ev_per_atom": -2.65, "static_dielectric_constant": 15.445, "refractive_index": 2.001, "tauc_gap_ev": 5.018, "bulk_modulus_gpa": 74.959, "shear_modulus_gpa": 37.463, "electronic_dielectric_constant": 3.868, "hse06_gap_between_levels_at_gamma_ev": 4.846, "failures": [], "structure_from_the_learned_potential": {"cubic_cell_side_angstrom": 11.025, "positions_angstrom": {"Ga": [[10.381, 8.598, 5.196], [11.022, 2.467, 2.991], [3.086, 3.342, 2.124], [9.019, 1.899, 9.33], [7.467, 7.691, 5.372], [4.764, 1.484, 3.927], [1.466, 3.414, 8.314], [7.533, 8.093, 0.932], [10.034, 5.311, 4.894], [5.929, 0.622, 9.33], [9.154, 4.923, 0.153], [7.472, 0.61, 0.846], [6.061, 10.094, 3.202], [7.624, 10.556, 5.495]], "O": [[1.976, 0.266, 10.713], [3.441, 1.949, 0.999], [6.544, 7.413, 8.561], [5.463, 3.639, 5.854], [9.174, 7.055, 5.003], [2.234, 10.196, 3.797], [3.48, 6.832, 0.112], [9.415, 0.568, 1.15], [6.191, 0.542, 4.596], [0.424, 7.729, 6.446], [3.167, 9.497, 1.098], [6.637, 1.962, 1.801], [5.953, 8.535, 2.017], [9.267, 8.673, 1.693], [5.711, 0.082, 0.151], [4.599, 0.121, 2.555], [9.558, 8.588, 8.855], [10.829, 5.688, 0.436], [1.796, 4.341, 9.817], [6.847, 4.524, 8.092], [3.483, 4.923, 4.646], [6.753, 10.509, 8.183], [1.683, 3.181, 3.367], [5.209, 2.147, 8.518], [3.172, 1.744, 4.875], [7.058, 4.28, 3.651], [5.25, 5.656, 2.457], [4.746, 3.206, 3.065], [9.879, 3.233, 4.213], [10.803, 3.488, 7.608], [8.854, 0.949, 5.772], [1.339, 6.937, 9.396], [0.773, 4.796, 5.453], [0.463, 10.178, 1.483], [7.598, 9.248, 10.532], [8.519, 3.765, 1.399], [6.068, 7.017, 0.134], [9.077, 9.765, 4.37], [1.155, 9.512, 8.64], [4.58, 5.184, 8.861], [8.077, 8.967, 6.661], [7.53, 1.339, 10.151], [1.11, 7.492, 1.255], [10.544, 5.708, 3.176], [9.525, 3.639, 9.822], [8.553, 6.482, 1.26], [2.717, 10.824, 6.736], [8.578, 2.551, 7.682], [2.513, 4.846, 1.372], [3.286, 7.681, 2.902], [4.054, 10.888, 9.491], [1.731, 1.626, 8.507], [2.979, 3.674, 7.119], [0.369, 2.358, 1.167], [6.124, 4.39, 0.061], [0.733, 1.997, 5.749], [10.912, 0.672, 3.509], [6.533, 9.113, 4.692], [0.257, 10.203, 5.775], [7.687, 10.566, 2.377], [6.166, 6.38, 5.31], [10.403, 0.789, 9.686], [8.191, 5.704, 9.739], [0.104, 8.476, 3.376], [8.953, 4.409, 6.137], [10.111, 6.072, 8.063]], "Ta": [[1.599, 0.266, 5.248], [1.777, 5.807, 10.953], [10.356, 7.004, 1.927], [2.208, 3.689, 5.223], [0.227, 0.724, 0.306], [7.653, 8.912, 8.661], [4.592, 7.169, 1.585], [6.228, 5.768, 9.698], [2.356, 10.951, 8.604], [1.899, 8.93, 2.419], [0.156, 7.826, 8.268], [6.721, 3.758, 1.801], [3.876, 0.197, 0.625], [9.806, 2.496, 6.045], [5.034, 3.742, 7.689], [9.011, 4.593, 8.15], [5.467, 4.932, 4.416], [9.71, 10.331, 2.666]]}}, "structure_relaxed_by_dft": {"cubic_cell_side_angstrom": 10.892, "positions_angstrom": {"Ga": [[10.092, 8.507, 5.273], [10.816, 2.491, 2.847], [3.019, 3.297, 2.051], [8.956, 1.818, 9.137], [7.379, 7.617, 5.324], [4.691, 1.574, 3.914], [1.406, 3.318, 8.242], [7.44, 8.05, 0.938], [9.792, 5.185, 4.694], [5.904, 0.519, 9.107], [9.011, 4.859, 0.161], [7.413, 0.638, 0.811], [6.058, 10.048, 3.324], [7.3, 10.63, 5.806]], "O": [[2.057, 0.096, 10.59], [3.435, 1.897, 0.959], [6.514, 7.376, 8.423], [5.334, 3.624, 5.74], [8.978, 6.921, 4.665], [2.226, 10.131, 3.721], [3.49, 6.733, 0.053], [9.342, 0.58, 1.094], [6.113, 0.703, 4.655], [0.419, 7.567, 6.304], [3.339, 9.198, 1.17], [6.536, 1.966, 1.772], [5.966, 8.488, 2.144], [9.163, 8.604, 1.625], [5.687, 0.044, 0.144], [4.57, 0.149, 2.593], [9.571, 8.367, 8.98], [10.666, 5.694, 0.313], [1.73, 4.17, 9.784], [6.696, 4.522, 7.987], [3.361, 4.962, 4.602], [6.884, 10.411, 7.781], [1.607, 3.175, 3.295], [5.154, 2.052, 8.323], [3.082, 1.791, 4.822], [6.97, 4.341, 3.65], [5.151, 5.756, 2.456], [4.677, 3.257, 3.009], [9.656, 3.183, 4.11], [10.583, 3.34, 7.576], [8.787, 0.858, 5.774], [1.523, 6.713, 9.096], [0.633, 4.728, 5.408], [0.501, 10.058, 1.488], [7.509, 9.225, 10.355], [8.51, 3.667, 1.458], [5.962, 7.089, 0.128], [8.923, 9.639, 4.319], [1.194, 9.316, 8.502], [4.456, 5.126, 8.775], [8.399, 8.581, 6.63], [7.444, 1.268, 9.941], [1.103, 7.431, 1.148], [10.506, 5.524, 3.022], [9.325, 3.554, 9.722], [8.398, 6.379, 1.297], [2.749, 10.668, 6.595], [8.342, 2.52, 7.555], [2.467, 4.846, 1.391], [3.147, 7.493, 2.99], [4.132, 10.601, 9.295], [1.75, 1.541, 8.435], [2.882, 3.649, 7.044], [0.438, 2.307, 1.054], [6.085, 4.432, 0.114], [0.694, 2.014, 5.701], [10.789, 0.712, 3.487], [6.412, 9.146, 4.947], [0.235, 10.086, 5.745], [7.62, 10.538, 2.408], [6.001, 6.4, 5.324], [10.298, 0.651, 9.475], [8.048, 5.667, 9.628], [0.107, 8.329, 3.343], [8.768, 4.363, 6.057], [9.993, 5.945, 7.955]], "Ta": [[1.55, 0.291, 5.172], [1.763, 5.735, 10.795], [10.229, 6.921, 1.894], [2.108, 3.683, 5.152], [0.274, 0.653, 0.233], [7.749, 8.76, 8.537], [4.469, 7.291, 1.559], [6.068, 5.774, 9.594], [2.406, 10.731, 8.461], [1.85, 8.77, 2.465], [0.225, 7.61, 8.134], [6.69, 3.76, 1.831], [3.891, 0.126, 0.664], [9.635, 2.476, 5.962], [4.917, 3.684, 7.564], [8.802, 4.528, 8.063], [5.313, 5.011, 4.329], [9.593, 10.223, 2.682]]}}, "run_times": ["melt and quench on the learned potential PET-MAD-S 1.6, 5 runs (98 to 99 atoms): 7,980 to 10,892 s each on 4 vCPUs (AMD EPYC).", "r²SCAN+rVV10 relaxation in VASP, 6 runs (98 to 99 atoms): 899 to 3,610 s each on 16 vCPUs (AMD EPYC, Intel Xeon).", "r²SCAN response to a field in VASP, 4 runs (98 to 99 atoms): 2,149 to 3,326 s each on 16 vCPUs (AMD EPYC).", "r²SCAN+rVV10 force constants in VASP, 4 runs (98 to 99 atoms): 1,285 to 1,886 s each on 16 vCPUs (AMD EPYC).", "r²SCAN+rVV10 elastic constants in VASP, 6 runs (98 to 99 atoms): 1,029 to 2,444 s each on 16 vCPUs (AMD EPYC).", "HSE06 levels in VASP, 4 runs (98 to 99 atoms): 239 to 566 s each on 16 vCPUs (AMD EPYC, Intel Xeon).", "r²SCAN optical spectrum in VASP, 4 runs (98 to 99 atoms): 518 to 946 s each on 16 vCPUs (AMD EPYC, Intel Xeon).", "melt and quench on the learned potential PET-MAD-S 1.6 (with VASP's single points, to correct its pressure) (99 atoms): 8,889 s on 4 vCPUs (AMD EPYC)."]}